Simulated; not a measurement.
{"formula": "AcZrRuO6", "space_group": "P312", "property": "band gap", "method": {"name": "HSE06, without phonons or spin–orbit coupling", "program": "dft", "known_error": "In our one test on a magnet of a 4d or 5d metal HSE06's gap was about 2 eV wider than the measured one, and in 44 magnetic insulators of 3d metals it missed by 0.7 eV on average."}, "notes": ["Whether the gap is direct is judged in the zone of the magnetic cell, which is twice as large as the crystal's primitive cell and folds its bands.", "Excitations within a partly filled d shell can absorb light far below this gap.", "Spin–orbit coupling, which is left out, may change this gap.", "The remaining notes are on the crystal's structure and ground state.", "The magnetic orders were compared without spin–orbit coupling, which is strong on Ru, and can change which is lowest.", "r²SCAN can choose the wrong magnetic order, or give one to a crystal that really has none."], "values": {"band_gap_eV": 2.9, "gap_type": "indirect", "least_direct_gap_eV": 3.01, "band_gap_with_spin_orbit_eV": null}, "structure": {"cell": {"a": 5.355, "c": 5.355}, "sites": [["Ac", "1a", 0, 0, 0], ["Zr", "1d", "1/3", "2/3", 0.5], ["Ru", "1f", "2/3", "1/3", 0.5], ["O", "6l", 0.3811, 0.0188, 0.7079]], "relaxed_in": "r²SCAN", "starting_structure": "a calculated one from the Alexandria database"}, "ground_state": {"method": "r²SCAN", "program": "dft", "energy_above_hull_meV_per_atom": 25, "band_gap_eV": 1.6, "band_gap_with_spin_orbit_eV": 1.53, "magnetic_order": "antiferromagnetic"}, "notes_on_the_results": {"notes": ["HSE06 with spin–orbit coupling isn't set up here for magnets. The change that the coupling makes in r²SCAN would leave a gap of 2.84 eV, but what it does to this partly filled shell there needn't hold in HSE06."]}, "run_times": {"this_property": ["HSE06 single point with band energies (18 atoms, 32 k-points, bands at 2 k-points, spin-polarised): 88 s on 32 vCPUs (Intel Xeon)."]}}